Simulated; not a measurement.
{"formula": "Mg3HgO4", "space_group": "Cmmm", "property": "point defect", "of": {"defect": "interstitial H"}, "method": {"name": "HSE06 supercell at one k-point, with the atoms held where r²SCAN left them after a search in PBEsol, and corrected for its size", "program": "VASP 6.6.1, with our DFT code for the band gap and the permittivities, and pydefect 0.10.1 for the correction", "known_error": "This sort of defect wasn't checked systematically, but donors' levels deeper than 0.1 eV were 0.3 eV from measured ones on average, and anion vacancies' 0.5 eV."}, "notes": ["Charges from +1 to −1 were calculated, in a supercell of 96 atoms whose images lie 10.8 Å apart. There, at one mean-value k-point, away from Γ, VASP relaxed 13 defect structures with PBEsol, and then, with r²SCAN, the best at each charge that the defect held. A relaxation stops, often at its first step in the second functional, once it is predicted to gain under 4 meV more in the first or 8 meV in the second, and that gain is counted. One that runs out of steps may have up to 50 meV left. The size correction (after Kumagai and Oba) uses a static permittivity of 18 to 22 by axis.", "Only its likeliest places were calculated, so a lower one may have been missed. Only the nearest neighbours are listed, so longer bonds may be left out.", "A shallow level's depth isn't the hybrid's own, since the model takes its mass and permittivity from the study in r²SCAN.", "The remaining notes are on the crystal's structure and ground state.", "The gap in r²SCAN is typically 20 to 30% too narrow, by our tests."], "structure": {"cell": {"a": 6.297, "b": 8.805, "c": 3.1}, "sites": [["Mg", "2a", 0, 0, 0], ["Mg", "4f", 0.25, 0.25, 0.5], ["Hg", "2b", 0.5, 0, 0], ["O", "4h", 0.2184, 0, 0.5], ["O", "4i", 0, 0.2371, 0]], "relaxed_in": "r²SCAN", "starting_structure": "a guess, made by putting other elements into a known structure and scaling its cell"}, "values": {"host_band_gap_eV": 2.15, "stable_charges": [1, 0], "further_charges_may_be_stable": true, "transition_levels": [{"charges": "+1/0", "above_valence_band_eV": 2.15, "below_conduction_band_eV": 0.0, "kind": "shallow donor"}]}, "ground_state": {"method": "r²SCAN", "program": "our DFT code", "energy_above_hull_meV_per_atom": 171, "magnetic_order": "none"}, "notes_on_the_results": {"notes": ["VASP then ran HSE06 on two of the defect's structures and on the perfect cell, with the atoms held. Those are the states that were stable in r²SCAN or might become so, and the hybrid hasn't tested any other charge. The valence-band top is the perfect cell's highest level, moved by r²SCAN's step from its k-point to the true top, and the gap of 2.1 eV is HSE06's by our DFT code. These values leave out spin–orbit coupling, which narrows the ground state's gap by 0.05 eV.", "As the Fermi level rises through the gap, the defect's charge goes from +1 to 0. (+1/0) is shallow: no deeper state of its electron was found, and a hydrogen-like model with a calculated band mass of 0.27 free-electron masses binds it by under 0.01 eV. No negative state was found to be stable in the gap (but no starting structure put a second electron into the first one's distortion).", "Counting from the valence-band top, the study from r²SCAN's energies, in the same gap, has (+1/0) at 2.10 eV. That study's energy at a charge of 0 isn't plain r²SCAN's, whose self-interaction tends to spread a carrier. The trapped electron's energy is taken from its orbital, as calculated in the same structure without that carrier. Not all of that study's levels are settled.", "At a charge of +1, it has 1 O at 0.94 Å."]}, "run_times": {"this_property": ["Our DFT code, r²SCAN single point (8 atoms, 120 k-points): 4 s on 4 vCPUs (AMD EPYC).", "Our DFT code, HSE06 single point with band energies (8 atoms, 225 k-points, bands at 4 k-points): 50 s on 16 vCPUs (AMD EPYC).", "Our DFT code, r²SCAN single point with band energies (8 atoms, 250 k-points, bands at 4 k-points): 4 s on 4 vCPUs (AMD EPYC).", "Our DFT code, r²SCAN DFPT Γ-point phonons, permittivity and Born charges with their ground state (8 atoms, 180 k-points, further k-points of its own for the field's response): 21 s on 16 vCPUs (AMD EPYC).", "pydefect, finite-size charge corrections, 21 runs: 1 to 3 s each on 4 vCPUs, summing to 51 s.", "Its runs, timed or not, include those on the perfect crystal, and the semilocal search for the defect's structures."]}}